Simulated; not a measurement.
{"formula": "K2YNb5O15", "space_group": "Cmmm", "property": "band gap under pressure", "method": {"name": "r²SCAN, from cells of slightly less and more volume with the shape and atoms relaxed, at 0 K", "program": "dft", "known_error": "In our tests of r²SCAN on nine mostly stiff crystals without moments, the gap's dE/d ln V was on average 1.0 eV from the measured one and its dE/dP 7 meV per GPa, though a soft crystal's error per GPa can be many times that."}, "notes": ["The remaining notes are on the crystal's structure and ground state.", "The gap in r²SCAN is typically 20 to 30% too narrow, by our tests."], "values": {"gap_slope_with_pressure_meV_per_GPa": 16.3, "gap_slope_with_log_volume_eV": -2.87, "least_direct_gap_slope_with_log_volume_eV": -1.93, "hydrostatic_bulk_modulus_GPa": 176}, "structure": {"cell": {"a": 10.312, "b": 15.271, "c": 3.918}, "sites": [["K", "4i", 0, 0.2995, 0], ["Y", "2a", 0, 0, 0], ["Nb", "2c", 0.5, 0, 0.5], ["Nb", "8q", 0.1891, 0.1296, 0.5], ["O", "2b", 0.5, 0, 0], ["O", "4f", 0.25, 0.25, 0.5], ["O", "4h", 0.128, 0, 0.5], ["O", "4j", 0, 0.1617, 0.5], ["O", "8p", 0.1639, 0.1162, 0], ["O", "8q", 0.1346, 0.4073, 0.5]], "relaxed_in": "r²SCAN", "starting_structure": "a calculated one from the Materials Project"}, "ground_state": {"method": "r²SCAN", "program": "dft", "energy_above_hull_meV_per_atom": 17, "band_gap_eV": 2.16, "magnetic_order": "none"}, "notes_on_the_results": {"notes": ["With 2% less and more volume (steps of 0.02 in ln V), and the shape and atoms relaxed, the pressure changes by +3.66 and −3.38 GPa, which is a bulk modulus of 176 GPa. Each 1% of volume changes a by 0.35%, b by 0.35% and c by 0.30%.", "The r²SCAN gap changes by +58 meV when squeezed and by −57 meV when stretched, so dE/d ln V is −2.87 eV and dE/dP is 16.3 meV per GPa.", "The least direct gap changes by +42 meV when squeezed and by −35 meV when stretched, so its dE/d ln V is −1.93 eV and its dE/dP is 10.9 meV per GPa."]}, "run_times": {"this_property": ["r²SCAN relaxation in a fixed cell, 6 runs (23 atoms, 120 k-points): from 11 s (2 steps) to 21 s (6 steps) on 16 vCPUs, summing to 97 s.", "r²SCAN single point with band energies, 3 runs (23 atoms, bands at 45 k-points): from 9 s (40 k-points) to 9 s (32 k-points) on 16 vCPUs (AMD EPYC), summing to 27 s.", "Together these used 33 vCPU-minutes."]}}